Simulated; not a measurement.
{"formula": "Ca2Pt3Ge4", "space_group": "Cmce", "property": "electric field gradients and quadrupole couplings", "method": {"name": "r²SCAN", "program": "dft", "known_error": "These runs use's own PAW data, which differ from the ground state's."}, "notes": ["The gradients are for atoms at rest. Vzz is the tensor's principal value of largest size. A coupling is the size of eQVzz/h, for the isotope's tabulated quadrupole moment Q (Stone, IAEA, INDC(NDS)-0833, 2021). A site's number counts its element's sites in the structure's order.", "Spin–orbit coupling is left out, which can move the gradients at and beside Pt. In our tests it moved some heavy elements' by next to nothing, and Bi's in Bi₂Se₃ by over half."], "caution": "Some of these results are doubtful; see the notes after them.", "values": {"sites": {"Ca": {"Vzz_1e21_V_per_m2": -1.56, "asymmetry": 0.9, "isotope": "43Ca", "quadrupole_coupling_size_MHz": 1.54, "highest_NQR_line_MHz": 0.302}, "Pt1": {"Vzz_1e21_V_per_m2": 14.5, "asymmetry": 0.24, "Vzz_axis": "at 79° to its shortest bond (to Ge)"}, "Pt2": {"Vzz_1e21_V_per_m2": -8.77, "asymmetry": 0.97, "Vzz_axis": "along b (towards a neighbouring Ge)"}, "Ge1": {"Vzz_1e21_V_per_m2": 8.48, "asymmetry": 0.5, "isotope": "73Ge", "quadrupole_coupling_size_MHz": 40.2, "highest_NQR_line_MHz": 6.56}, "Ge2": {"Vzz_1e21_V_per_m2": 3.4, "asymmetry": 0.86, "isotope": "73Ge", "quadrupole_coupling_size_MHz": 16.1, "highest_NQR_line_MHz": 2.52}}}, "structure": {"cell": {"a": 5.635, "b": 15.287, "c": 7.591}, "sites": [["Ca", "8f", 0, 0.1072, 0.4079], ["Pt", "4a", 0, 0, 0], ["Pt", "8e", 0.25, 0.2739, 0.25], ["Ge", "8e", 0.25, 0.4384, 0.25], ["Ge", "8f", 0, 0.182, 0.0293]], "relaxed_in": "r²SCAN", "starting_structure": "a calculated one from the Alexandria database"}, "ground_state": {"method": "r²SCAN", "program": "dft", "energy_above_hull_meV_per_atom": 97, "magnetic_order": "none"}, "notes_on_the_results": {"notes": ["By Löwdin's projections in the DFT code, Pt1's d orbitals hold 8.95 electrons, and dxy + dx²−y² − (dxz + dyz)/2 − dz² is −0.07, with z along the axis of Vzz; Pt2's d orbitals hold 8.94 electrons, and dxy + dx²−y² − (dxz + dyz)/2 − dz² is +0.01, with z along the axis of Vzz. These counts move charge from anions to cations, so they compare only between sites with like neighbours, and to about 0.03 electron. A positive imbalance makes Vzz more positive, but uneven p orbitals, which aren't counted, often outweigh it.", "The gradient at Pt1 and Pt2 is what is left of large parts that cancel.", "At Ca, Ge1 and Ge2, a coarser mesh of k-points may change the gradient by up to a quarter, or by 0.04 × 10²¹ V/m² where it is small.", "We haven't compared a gradient at Pt1 and Pt2 with measurement, so the known error doesn't cover it.", "Where the asymmetry is near 1, Vzz's sign and axis say little."]}, "run_times": {"this_property": ["r²SCAN single point with electric field gradients (18 atoms, 672 k-points): 2.0 min on 4 vCPUs (Intel Xeon).", "r²SCAN single point with electric field gradients on a coarser k-mesh as a check (18 atoms, 320 k-points): 78 s on 4 vCPUs (Intel Xeon).", "r²SCAN single point (18 atoms, 320 k-points): 45 s on 16 vCPUs (Intel Xeon).", "Together these used 25 vCPU-minutes."]}}